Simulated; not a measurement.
{"material": "amorphous Be₁O₀.₆₁N₀.₂₆ on InGaSb₂", "family": "amorphous insulators on silicon, germanium and other cubic channels", "design": {"channel": "InGaSb2", "host": "Be", "guest": null, "share": 0.3, "nitrogen": 0.3}, "what": "one periodic stack of amorphous Be₁O₀.₆₁N₀.₂₆ and InGaSb₂(001), with two interfaces", "formula": "Be129Ga24In24N36O87Sb40", "method": "A stack is periodic, with two abrupt interfaces on InGaSb₂(001), and has no native oxide, interlayer, hydrogen or fixed charge. Both of the channel's faces end in Ga and In. The insulator has just enough extra anions to take the electrons of the faces' cut bonds. The channel is an unstrained, ordered cell of eight atoms, and not a random alloy. The insulator was melted and quenched between the faces by the learned potential PET-MAD, with every mass set to 25 u, under restraints that keep the channel whole, its back bonds free of anions, the anions apart and the film unpolarised. Then r²SCAN relaxed it for up to about eight steps at one k-point, with the channel's inner planes held, and lined up the two sides by the potentials at their atoms. The insulator's edges are medians over 6 cells of the glass alone, which PET-MAD quenched and r²SCAN relaxed. They are from PBE0 with 1/ε∞ of exact exchange, in one snapshot of PET-MAD's zero-point and 300 K vibrations. The channel's edges are HSE06's at r²SCAN's lattice, with the valence edge raised as spin–orbit coupling raises r²SCAN's. The code is our DFT code, but for the channel's lattice and spin–orbit shift and the glass's ε∞, which are VASP's.", "check_against_measurements": {"summary": "This method failed its check, against internal photoemission from one group on 12 channels and photoemission from seven groups on silicon. Between channels, a change in the insulator's conduction edge over the channel's valence edge was 0.68 eV off (root mean square), where 0.5 was allowed and predicting no change gives 0.70. A change of insulator was 0.69 eV off for electrons, against 0.64, and 0.87 for holes, against 0.92. Without silica, both were about twice as far off as predicting no change. Against internal photoemission, the conduction edges of insulators other than silica lay 0.5 eV too low on silicon, on average, and 0.5 eV too high on germanium. Barriers for holes were 0.7 eV too high on average, and Al₂O₃'s and HfO₂'s on silicon 0.9 to 2.3 eV too high. Nine of the alloy channels weren't compared, SiGe among them. The channel's gap, which the barrier for electrons subtracts, is unchecked, as are the density, the permittivity and the bonds.", "properties": {}}, "caveats": ["The potential feels no long-range field, and it sets where the ions near the interface end up, and so the interface's dipole. Melting eight pairs again in r²SCAN moved their mean barriers by up to 0.7 eV, and the standard errors leave that out.", "A stack has a gap if r²SCAN gives it over 0.3 eV at its one k-point. The others are averaged in, and the mean is unsound if they are the majority.", "By our own rule, a cell is partly crystallised if its cations' strongest Bragg peak is over half a perfect crystal's. Glassy ones have 0.15 to 0.4 of it, and some lie between.", "The hybrid's gaps of these glasses can miss those of real films by about 2 eV either way. Silica's is 9.9 eV against a measured 8.9 (Afanas'ev and Stesmans, 2000)."], "caution": "Some of these results are doubtful; see the notes after them.", "this_stack": {"electron_barrier_ev": 3.883, "hole_barrier_ev": 2.582, "r2scan_gap_at_one_k_point_ev": 1.005}, "mean_of_all_stacks": {"electron_barrier_ev": 3.756, "hole_barrier_ev": 2.709, "percent_with_a_gap": 90.0}, "partly_crystallised": false, "strongest_bragg_peak_of_the_cations": 0.106, "mean_atom_of_the_channel_faces": {"bonds_to_insulator_anions": 1.938, "bonds_to_insulator_cations": 0.188, "bonds_along_the_face": 0.0, "share_with_under_four_bonds": 0.062}, "largest_force_left_ev_angstrom": 0.125, "quench_ps": 15.3, "structure_from_learned_potential": {"lattice_angstrom": [[12.697, 0.0, 0.0], [0.0, 12.697, 0.0], [0.0, 0.0, 31.875]], "sites_fractional": [["Ga", 0.9845, 0.065, 0.5043], ["In", 0.2008, 0.2337, 0.4884], ["Ga", 0.956, 0.5189, 0.5082], ["In", 0.2813, 0.8044, 0.4752], ["Ga", 0.4662, 0.0138, 0.5119], ["In", 0.7852, 0.2897, 0.5043], ["Ga", 0.5308, 0.5236, 0.498], ["In", 0.7272, 0.7351, 0.4883], ["Sb", 0.0942, 0.3924, 0.4476], ["Sb", 0.3773, 0.1332, 0.4512], ["Sb", 0.0956, 0.8973, 0.4515], ["Sb", 0.3931, 0.6285, 0.4469], ["Sb", 0.6189, 0.3741, 0.4515], ["Sb", 0.8756, 0.1506, 0.4438], ["Sb", 0.5964, 0.8904, 0.4539], ["Sb", 0.8852, 0.6329, 0.4443], ["Ga", 0.0053, 0.2578, 0.3959], ["In", 0.249, 0.001, 0.3997], ["Ga", 0.0086, 0.7586, 0.3977], ["In", 0.2471, 0.4971, 0.3997], ["Ga", 0.5008, 0.2537, 0.3995], ["In", 0.7464, 0.0001, 0.4011], ["Ga", 0.5052, 0.7575, 0.3975], ["In", 0.7491, 0.498, 0.3991], ["Sb", 0.1164, 0.125, 0.3486], ["Sb", 0.3836, 0.375, 0.3486], ["Sb", 0.1164, 0.625, 0.3486], ["Sb", 0.3836, 0.875, 0.3486], ["Sb", 0.6164, 0.125, 0.3486], ["Sb", 0.8836, 0.375, 0.3486], ["Sb", 0.6164, 0.625, 0.3486], ["Sb", 0.8836, 0.875, 0.3486], ["Ga", 0.0, 0.0, 0.2988], ["In", 0.25, 0.25, 0.2988], ["Ga", 0.0, 0.5, 0.2988], ["In", 0.25, 0.75, 0.2988], ["Ga", 0.5, 0.0, 0.2988], ["In", 0.75, 0.25, 0.2988], ["Ga", 0.5, 0.5, 0.2988], ["In", 0.75, 0.75, 0.2988], ["Sb", 0.1164, 0.375, 0.249], ["Sb", 0.3836, 0.125, 0.249], ["Sb", 0.1164, 0.875, 0.249], ["Sb", 0.3836, 0.625, 0.249], ["Sb", 0.6164, 0.375, 0.249], ["Sb", 0.8836, 0.125, 0.249], ["Sb", 0.6164, 0.875, 0.249], ["Sb", 0.8836, 0.625, 0.249], ["Ga", 0.0, 0.25, 0.1992], ["In", 0.25, 0.0, 0.1992], ["Ga", 0.0, 0.75, 0.1992], ["In", 0.25, 0.5, 0.1992], ["Ga", 0.5, 0.25, 0.1992], ["In", 0.75, 0.0, 0.1992], ["Ga", 0.5, 0.75, 0.1992], ["In", 0.75, 0.5, 0.1992], ["Sb", 0.1164, 0.125, 0.1494], ["Sb", 0.3836, 0.375, 0.1494], ["Sb", 0.1164, 0.625, 0.1494], ["Sb", 0.3836, 0.875, 0.1494], ["Sb", 0.6164, 0.125, 0.1494], ["Sb", 0.8836, 0.375, 0.1494], ["Sb", 0.6164, 0.625, 0.1494], ["Sb", 0.8836, 0.875, 0.1494], ["Ga", 0.0156, 0.9821, 0.1008], ["In", 0.2518, 0.2469, 0.0991], ["Ga", 0.9968, 0.4992, 0.1003], ["In", 0.2527, 0.747, 0.0984], ["Ga", 0.508, 0.9906, 0.102], ["In", 0.7549, 0.2455, 0.0995], ["Ga", 0.5007, 0.4958, 0.1008], ["In", 0.7602, 0.7429, 0.0986], ["Sb", 0.112, 0.3743, 0.0512], ["Sb", 0.3849, 0.1052, 0.0532], ["Sb", 0.1246, 0.8591, 0.0405], ["Sb", 0.3792, 0.6114, 0.0511], ["Sb", 0.614, 0.3703, 0.0516], ["Sb", 0.8897, 0.1025, 0.0581], ["Sb", 0.6211, 0.8664, 0.0514], ["Sb", 0.8839, 0.6113, 0.0442], ["Ga", 0.9889, 0.2397, 0.0122], ["In", 0.3009, 0.9556, 0.9964], ["Ga", 0.0286, 0.7003, 0.993], ["In", 0.2346, 0.5009, 0.9985], ["Ga", 0.5186, 0.2148, 0.009], ["In", 0.7365, 0.0142, 0.0051], ["Ga", 0.5115, 0.7261, 0.0053], ["In", 0.7039, 0.523, 0.9986], ["Be", 0.0781, 0.3203, 0.6912], ["N", 0.9774, 0.635, 0.8099], ["Be", 0.1445, 0.861, 0.7696], ["O", 0.0105, 0.8208, 0.7717], ["O", 0.839, 0.1297, 0.9168], ["O", 0.226, 0.9465, 0.7909], ["Be", 0.7474, 0.1309, 0.7223], ["N", 0.9206, 0.8106, 0.6861], ["N", 0.6656, 0.4852, 0.7449], ["N", 0.3537, 0.3831, 0.6861], ["O", 0.468, 0.0043, 0.8467], ["O", 0.6483, 0.6694, 0.6894], ["Be", 0.2614, 0.5218, 0.8463], ["Be", 0.9896, 0.8718, 0.724], ["O", 0.0025, 0.2667, 0.6546], ["Be", 0.9479, 0.3695, 0.7464], ["Be", 0.6014, 0.0314, 0.5934], ["Be", 0.4177, 0.16, 0.7641], ["O", 0.8377, 0.9065, 0.821], ["Be", 0.6222, 0.0441, 0.6638], ["O", 0.5417, 0.3094, 0.5569], ["N", 0.1812, 0.1231, 0.7434], ["Be", 0.4993, 0.899, 0.6679], ["O", 0.1096, 0.2295, 0.8172], ["O", 0.1521, 0.9391, 0.5589], ["O", 0.6885, 0.3053, 0.6278], ["N", 0.1002, 0.3269, 0.9031], ["Be", 0.9867, 0.3855, 0.8937], ["O", 0.4518, 0.5037, 0.548], ["O", 0.1882, 0.2493, 0.6748], ["Be", 0.7474, 0.4171, 0.6256], ["O", 0.5563, 0.3068, 0.7036], ["Be", 0.395, 0.7075, 0.8898], ["Be", 0.0777, 0.2357, 0.5578], ["Be", 0.6725, 0.5442, 0.6999], ["O", 0.2898, 0.6185, 0.5872], ["O", 0.7217, 0.4068, 0.8659], ["O", 0.1125, 0.9142, 0.7203], ["O", 0.6914, 0.7266, 0.9028], ["O", 0.3036, 0.0384, 0.5883], ["O", 0.8403, 0.1513, 0.6921], ["Be", 0.0985, 0.1834, 0.6486], ["Be", 0.956, 0.1928, 0.6914], ["O", 0.801, 0.9435, 0.9485], ["Be", 0.8117, 0.3317, 0.9514], ["Be", 0.8966, 0.4015, 0.5693], ["O", 0.8164, 0.615, 0.5725], ["Be", 0.4047, 0.5621, 0.7355], ["Be", 0.8798, 0.065, 0.7633], ["Be", 0.2756, 0.9334, 0.562], ["Be", 0.8136, 0.8893, 0.7066], ["O", 0.6237, 0.9854, 0.7927], ["Be", 0.896, 0.148, 0.8726], ["Be", 0.0279, 0.512, 0.8128], ["N", 0.277, 0.5762, 0.738], ["Be", 0.797, 0.9249, 0.5478], ["N", 0.4832, 0.8003, 0.7006], ["O", 0.1832, 0.3205, 0.5508], ["Be", 0.9727, 0.6843, 0.6877], ["Be", 0.1508, 0.0628, 0.5658], ["Be", 0.5901, 0.7874, 0.8854], ["Be", 0.4339, 0.476, 0.6681], ["Be", 0.1946, 0.4089, 0.914], ["O", 0.7123, 0.0107, 0.8711], ["N", 0.4508, 0.4567, 0.759], ["Be", 0.2458, 0.0615, 0.7788], ["Be", 0.658, 0.1163, 0.7914], ["Be", 0.5464, 0.2519, 0.8156], ["Be", 0.4996, 0.5573, 0.8609], ["Be", 0.1257, 0.2291, 0.9362], ["N", 0.1696, 0.5582, 0.8142], ["O", 0.5942, 0.1556, 0.9119], ["O", 0.2061, 0.6009, 0.6588], ["O", 0.2243, 0.7627, 0.7829], ["Be", 0.2264, 0.6385, 0.7778], ["N", 0.3798, 0.9591, 0.6684], ["Be", 0.1777, 0.8643, 0.6835], ["O", 0.8018, 0.9605, 0.6601], ["O", 0.7452, 0.5285, 0.9299], ["Be", 0.2145, 0.2949, 0.8008], ["Be", 0.9592, 0.3353, 0.6195], ["N", 0.9949, 0.3232, 0.571], ["O", 0.1247, 0.4316, 0.6868], ["N", 0.0459, 0.6324, 0.7231], ["O", 0.6764, 0.4554, 0.5812], ["Be", 0.0733, 0.185, 0.7592], ["N", 0.8352, 0.4411, 0.5268], ["Be", 0.3937, 0.0647, 0.6903], ["O", 0.4995, 0.698, 0.8616], ["Be", 0.0539, 0.9704, 0.8851], ["O", 0.639, 0.1161, 0.6272], ["Be", 0.7789, 0.0229, 0.9122], ["N", 0.9379, 0.4612, 0.8532], ["Be", 0.9117, 0.9547, 0.8539], ["O", 0.244, 0.1925, 0.9452], ["Be", 0.0854, 0.4088, 0.5583], ["Be", 0.2629, 0.3198, 0.5862], ["Be", 0.2486, 0.5393, 0.6212], ["Be", 0.7242, 0.7117, 0.857], ["Be", 0.1472, 0.2878, 0.8594], ["Be", 0.2614, 0.6561, 0.6971], ["Be", 0.481, 0.1975, 0.9152], ["O", 0.262, 0.7806, 0.6919], ["Be", 0.3056, 0.8539, 0.7907], ["Be", 0.6508, 0.9694, 0.7425], ["O", 0.1198, 0.7456, 0.5897], ["Be", 0.3274, 0.5153, 0.9191], ["O", 0.4463, 0.2451, 0.9589], ["Be", 0.787, 0.4385, 0.7456], ["Be", 0.2791, 0.9111, 0.9012], ["Be", 0.7471, 0.5262, 0.5502], ["N", 0.3861, 0.1779, 0.8825], ["Be", 0.2414, 0.7294, 0.5987], ["Be", 0.6542, 0.3289, 0.5769], ["Be", 0.1664, 0.4724, 0.7722], ["N", 0.9069, 0.6208, 0.6526], ["O", 0.0117, 0.2663, 0.7294], ["O", 0.8883, 0.9506, 0.7421], ["N", 0.0589, 0.5357, 0.5506], ["Be", 0.3264, 0.4257, 0.7386], ["O", 0.2576, 0.3275, 0.8452], ["O", 0.3548, 0.2477, 0.6006], ["O", 0.2598, 0.4154, 0.6177], ["O", 0.6691, 0.4762, 0.6594], ["Be", 0.7925, 0.7332, 0.5787], ["Be", 0.3193, 0.1172, 0.9193], ["O", 0.7676, 0.6047, 0.8412], ["Be", 0.0864, 0.6479, 0.837], ["Be", 0.7212, 0.1955, 0.6101], ["O", 0.4187, 0.8305, 0.9842], ["Be", 0.85, 0.7318, 0.6536], ["Be", 0.3275, 0.2865, 0.9523], ["Be", 0.2509, 0.1913, 0.7115], ["O", 0.6441, 0.1512, 0.9897], ["Be", 0.4285, 0.2903, 0.7009], ["Be", 0.5191, 0.6819, 0.6888], ["Be", 0.5069, 0.5765, 0.9372], ["Be", 0.1032, 0.8732, 0.5956], ["N", 0.3576, 0.9865, 0.9279], ["O", 0.9527, 0.8833, 0.8921], ["O", 0.6902, 0.331, 0.942], ["Be", 0.9262, 0.0364, 0.5891], ["Be", 0.7393, 0.2848, 0.8534], ["Be", 0.3646, 0.8417, 0.6908], ["Be", 0.8313, 0.2296, 0.7938], ["O", 0.5398, 0.1846, 0.7739], ["N", 0.874, 0.4343, 0.6204], ["Be", 0.2955, 0.9551, 0.6284], ["Be", 0.9126, 0.1798, 0.9493], ["Be", 0.1129, 0.0411, 0.717], ["Be", 0.9066, 0.8965, 0.6487], ["N", 0.7098, 0.2041, 0.5553], ["O", 0.3141, 0.8321, 0.5947], ["N", 0.1033, 0.1355, 0.5255], ["Be", 0.6882, 0.5091, 0.8398], ["O", 0.5766, 0.5236, 0.8228], ["O", 0.2359, 0.3682, 0.7645], ["O", 0.0458, 0.0849, 0.6794], ["O", 0.4318, 0.8637, 0.7856], ["Be", 0.3976, 0.8088, 0.5602], ["Be", 0.5067, 0.9471, 0.8067], ["Be", 0.8922, 0.3609, 0.8271], ["Be", 0.3929, 0.6052, 0.5635], ["O", 0.7088, 0.9744, 0.5771], ["Be", 0.4633, 0.967, 0.8915], ["O", 0.954, 0.7686, 0.9503], ["Be", 0.7109, 0.9261, 0.8306], ["O", 0.3938, 0.6173, 0.9252], ["Be", 0.6697, 0.6968, 0.6395], ["O", 0.638, 0.6116, 0.5253], ["N", 0.8579, 0.2447, 0.844], ["O", 0.3843, 0.5174, 0.8454], ["Be", 0.5887, 0.5643, 0.7747], ["Be", 0.9053, 0.8811, 0.7829], ["N", 0.7737, 0.1341, 0.7711], ["Be", 0.4882, 0.4058, 0.5759], ["Be", 0.5979, 0.3599, 0.6569], ["Be", 0.2292, 0.3752, 0.6686], ["O", 0.3074, 0.7947, 0.8866], ["N", 0.39, 0.1714, 0.7142], ["Be", 0.1426, 0.6167, 0.9152], ["Be", 0.7824, 0.0916, 0.5636], ["Be", 0.0129, 0.6926, 0.7676], ["Be", 0.3941, 0.1012, 0.8428], ["Be", 0.5586, 0.7342, 0.8171], ["Be", 0.3692, 0.2849, 0.8551], ["O", 0.9843, 0.9434, 0.6153], ["O", 0.8456, 0.3523, 0.7797], ["Be", 0.0043, 0.7711, 0.9047], ["Be", 0.8328, 0.4593, 0.8922], ["O", 0.1691, 0.9257, 0.6408], ["O", 0.1613, 0.9175, 0.8907], ["Be", 0.656, 0.2136, 0.9472], ["N", 0.4931, 0.4224, 0.6273], ["N", 0.566, 0.6971, 0.7685], ["Be", 0.0769, 0.0172, 0.6381], ["N", 0.2947, 0.41, 0.9476], ["O", 0.4522, 0.5832, 0.6892], ["O", 0.1256, 0.612, 0.9649], ["N", 0.63, 0.0752, 0.7119], ["Be", 0.8897, 0.8683, 0.9367], ["O", 0.0383, 0.4471, 0.77], ["O", 0.5932, 0.635, 0.6105], ["Be", 0.6443, 0.1129, 0.8722], ["Be", 0.6587, 0.4345, 0.9119], ["O", 0.0322, 0.1752, 0.9607], ["Be", 0.8934, 0.4982, 0.6682], ["Be", 0.8233, 0.08, 0.6544], ["O", 0.3454, 0.1215, 0.7988], ["Be", 0.5771, 0.1941, 0.5522], ["O", 0.1026, 0.1154, 0.6069], ["O", 0.987, 0.1077, 0.7777], ["Be", 0.5983, 0.5105, 0.6184], ["O", 0.8907, 0.3853, 0.9235], ["Be", 0.442, 0.8851, 0.9439], ["O", 0.3665, 0.8968, 0.5254], ["Be", 0.3794, 0.3519, 0.6322], ["Be", 0.5601, 0.4134, 0.7381], ["O", 0.4595, 0.7084, 0.554], ["Be", 0.6427, 0.7528, 0.7298], ["Be", 0.1288, 0.5526, 0.6934], ["O", 0.2158, 0.5271, 0.8953], ["N", 0.0966, 0.7052, 0.8841], ["N", 0.5898, 0.6313, 0.9711], ["O", 0.8597, 0.254, 0.983], ["N", 0.5044, 0.0867, 0.561], ["O", 0.6473, 0.2022, 0.8369], ["O", 0.6501, 0.8086, 0.838], ["O", 0.5523, 0.5018, 0.9039], ["Be", 0.4516, 0.4458, 0.8109], ["Be", 0.5688, 0.6566, 0.564], ["O", 0.4651, 0.3285, 0.83], ["Be", 0.9812, 0.5283, 0.7369], ["O", 0.5236, 0.8729, 0.9095], ["Be", 0.184, 0.7939, 0.8811], ["Be", 0.0266, 0.1322, 0.8222], ["Be", 0.3885, 0.1298, 0.5849], ["O", 0.7026, 0.8616, 0.7284], ["N", 0.8824, 0.0201, 0.5419], ["O", 0.8447, 0.1195, 0.6097], ["Be", 0.8885, 0.5784, 0.8351], ["N", 0.9875, 0.0591, 0.8605], ["N", 0.7575, 0.7791, 0.624], ["O", 0.7966, 0.8064, 0.5398], ["Be", 0.6792, 0.6342, 0.9316], ["O", 0.5923, 0.935, 0.6404], ["Be", 0.8799, 0.5647, 0.6094], ["Be", 0.482, 0.7847, 0.7518], ["Be", 0.0847, 0.6429, 0.5705], ["Be", 0.5625, 0.1827, 0.7233], ["N", 0.8875, 0.4596, 0.7159], ["Be", 0.7133, 0.9014, 0.6251]]}, "structure_after_r2scan": {"lattice_angstrom": [[12.697, 0.0, 0.0], [0.0, 12.697, 0.0], [0.0, 0.0, 31.875]], "sites_fractional": [["Ga", 0.9962, 0.0564, 0.5051], ["In", 0.1992, 0.2428, 0.4929], ["Ga", 0.9695, 0.5127, 0.5054], ["In", 0.2762, 0.7977, 0.4781], ["Ga", 0.4684, 0.0146, 0.5103], ["In", 0.7865, 0.2883, 0.5031], ["Ga", 0.531, 0.5272, 0.4973], ["In", 0.7245, 0.7355, 0.4874], ["Sb", 0.0933, 0.3908, 0.4462], ["Sb", 0.3723, 0.1384, 0.4527], ["Sb", 0.0951, 0.8927, 0.4515], ["Sb", 0.3927, 0.6307, 0.4465], ["Sb", 0.6188, 0.3743, 0.4521], ["Sb", 0.8843, 0.1486, 0.4456], ["Sb", 0.5986, 0.8929, 0.4529], ["Sb", 0.8843, 0.6329, 0.4454], ["Ga", 0.004, 0.2569, 0.3949], ["In", 0.2493, 0.0026, 0.4006], ["Ga", 0.0048, 0.7556, 0.3975], ["In", 0.2479, 0.4984, 0.4002], ["Ga", 0.4995, 0.2528, 0.4003], ["In", 0.7505, 0.0047, 0.402], ["Ga", 0.5057, 0.7593, 0.3975], ["In", 0.7494, 0.4976, 0.3995], ["Sb", 0.1164, 0.125, 0.3486], ["Sb", 0.3836, 0.375, 0.3486], ["Sb", 0.1164, 0.625, 0.3486], ["Sb", 0.3836, 0.875, 0.3486], ["Sb", 0.6164, 0.125, 0.3486], ["Sb", 0.8836, 0.375, 0.3486], ["Sb", 0.6164, 0.625, 0.3486], ["Sb", 0.8836, 0.875, 0.3486], ["Ga", 0.0, 0.0, 0.2988], ["In", 0.25, 0.25, 0.2988], ["Ga", 0.0, 0.5, 0.2988], ["In", 0.25, 0.75, 0.2988], ["Ga", 0.5, 0.0, 0.2988], ["In", 0.75, 0.25, 0.2988], ["Ga", 0.5, 0.5, 0.2988], ["In", 0.75, 0.75, 0.2988], ["Sb", 0.1164, 0.375, 0.249], ["Sb", 0.3836, 0.125, 0.249], ["Sb", 0.1164, 0.875, 0.249], ["Sb", 0.3836, 0.625, 0.249], ["Sb", 0.6164, 0.375, 0.249], ["Sb", 0.8836, 0.125, 0.249], ["Sb", 0.6164, 0.875, 0.249], ["Sb", 0.8836, 0.625, 0.249], ["Ga", 0.0, 0.25, 0.1992], ["In", 0.25, 0.0, 0.1992], ["Ga", 0.0, 0.75, 0.1992], ["In", 0.25, 0.5, 0.1992], ["Ga", 0.5, 0.25, 0.1992], ["In", 0.75, 0.0, 0.1992], ["Ga", 0.5, 0.75, 0.1992], ["In", 0.75, 0.5, 0.1992], ["Sb", 0.1164, 0.125, 0.1494], ["Sb", 0.3836, 0.375, 0.1494], ["Sb", 0.1164, 0.625, 0.1494], ["Sb", 0.3836, 0.875, 0.1494], ["Sb", 0.6164, 0.125, 0.1494], ["Sb", 0.8836, 0.375, 0.1494], ["Sb", 0.6164, 0.625, 0.1494], ["Sb", 0.8836, 0.875, 0.1494], ["Ga", 0.0146, 0.9827, 0.1001], ["In", 0.2499, 0.2493, 0.0983], ["Ga", 0.0006, 0.4964, 0.0991], ["In", 0.2528, 0.7464, 0.0976], ["Ga", 0.5073, 0.9912, 0.1019], ["In", 0.7546, 0.2465, 0.0995], ["Ga", 0.5013, 0.4946, 0.1003], ["In", 0.7627, 0.7426, 0.0982], ["Sb", 0.1203, 0.3799, 0.0471], ["Sb", 0.3864, 0.1081, 0.0528], ["Sb", 0.1267, 0.8615, 0.0393], ["Sb", 0.3818, 0.6112, 0.0502], ["Sb", 0.6166, 0.3722, 0.0502], ["Sb", 0.8903, 0.1046, 0.0573], ["Sb", 0.6218, 0.8672, 0.0517], ["Sb", 0.8882, 0.6119, 0.0437], ["Ga", 0.9934, 0.2418, 0.012], ["In", 0.3039, 0.9579, 0.9966], ["Ga", 0.0333, 0.7019, 0.992], ["In", 0.2491, 0.5049, 0.9915], ["Ga", 0.5216, 0.2155, 0.0082], ["In", 0.7373, 0.0138, 0.0051], ["Ga", 0.5131, 0.7285, 0.0053], ["In", 0.7082, 0.5288, 0.9991], ["Be", 0.0849, 0.3219, 0.6924], ["N", 0.9784, 0.6359, 0.8092], ["Be", 0.1495, 0.8614, 0.7688], ["O", 0.0152, 0.8209, 0.771], ["O", 0.8418, 0.1299, 0.9172], ["O", 0.2296, 0.9477, 0.7905], ["Be", 0.7527, 0.1307, 0.7221], ["N", 0.9257, 0.8094, 0.6858], ["N", 0.6717, 0.4857, 0.7444], ["N", 0.3613, 0.385, 0.6859], ["O", 0.471, 0.0009, 0.8464], ["O", 0.658, 0.6708, 0.6887], ["Be", 0.2605, 0.5263, 0.8462], ["Be", 0.9943, 0.8721, 0.7233], ["O", 0.0077, 0.2681, 0.6563], ["Be", 0.9523, 0.3695, 0.7473], ["Be", 0.6043, 0.03, 0.5925], ["Be", 0.4241, 0.1591, 0.7634], ["O", 0.8407, 0.9052, 0.8198], ["Be", 0.6273, 0.0444, 0.6627], ["O", 0.548, 0.3095, 0.5562], ["N", 0.1874, 0.1249, 0.7432], ["Be", 0.5038, 0.8989, 0.666], ["O", 0.1133, 0.2291, 0.8153], ["O", 0.1545, 0.9377, 0.5578], ["O", 0.6963, 0.3037, 0.6271], ["N", 0.1032, 0.327, 0.9017], ["Be", 0.9895, 0.3861, 0.8933], ["O", 0.4569, 0.505, 0.5483], ["O", 0.1947, 0.2503, 0.6748], ["Be", 0.7579, 0.4142, 0.6248], ["O", 0.5627, 0.3077, 0.7032], ["Be", 0.397, 0.71, 0.89], ["Be", 0.066, 0.206, 0.5681], ["Be", 0.6783, 0.5442, 0.699], ["O", 0.2944, 0.6205, 0.5874], ["O", 0.7233, 0.4083, 0.8656], ["O", 0.1167, 0.9164, 0.7197], ["O", 0.6924, 0.7268, 0.9017], ["O", 0.2994, 0.0428, 0.5851], ["O", 0.8456, 0.1521, 0.6918], ["Be", 0.1032, 0.1853, 0.6503], ["Be", 0.9592, 0.1975, 0.6928], ["O", 0.8026, 0.9432, 0.9489], ["Be", 0.8156, 0.3333, 0.9515], ["Be", 0.9189, 0.3984, 0.5687], ["O", 0.8269, 0.6122, 0.571], ["Be", 0.4184, 0.5678, 0.7346], ["Be", 0.885, 0.0647, 0.763], ["Be", 0.2777, 0.9315, 0.5602], ["Be", 0.8185, 0.8893, 0.7063], ["O", 0.6275, 0.9863, 0.7923], ["Be", 0.8978, 0.1486, 0.8726], ["Be", 0.0231, 0.5128, 0.8136], ["N", 0.2924, 0.5825, 0.7367], ["Be", 0.7989, 0.922, 0.5467], ["N", 0.4858, 0.8, 0.698], ["O", 0.2139, 0.3474, 0.5443], ["Be", 0.9788, 0.6837, 0.6877], ["Be", 0.1673, 0.0616, 0.5667], ["Be", 0.591, 0.7872, 0.8844], ["Be", 0.4437, 0.4761, 0.6675], ["Be", 0.1988, 0.4098, 0.9114], ["O", 0.7183, 0.0093, 0.8708], ["N", 0.4612, 0.4625, 0.7601], ["Be", 0.2514, 0.0621, 0.7784], ["Be", 0.6634, 0.1162, 0.7913], ["Be", 0.5514, 0.2503, 0.8153], ["Be", 0.5032, 0.5602, 0.8626], ["Be", 0.1289, 0.2301, 0.9355], ["N", 0.1749, 0.5625, 0.8124], ["O", 0.6001, 0.1536, 0.9117], ["O", 0.2094, 0.6026, 0.6585], ["O", 0.2294, 0.7645, 0.7808], ["Be", 0.2343, 0.6405, 0.7757], ["N", 0.3839, 0.9614, 0.666], ["Be", 0.1811, 0.8686, 0.6824], ["O", 0.8058, 0.9603, 0.66], ["O", 0.7494, 0.5299, 0.9297], ["Be", 0.2204, 0.2966, 0.7995], ["Be", 0.973, 0.3386, 0.6208], ["N", 0.0191, 0.3207, 0.5739], ["O", 0.131, 0.4324, 0.6868], ["N", 0.0524, 0.6312, 0.723], ["O", 0.6871, 0.4526, 0.5796], ["Be", 0.0797, 0.1861, 0.7607], ["N", 0.8519, 0.4326, 0.5263], ["Be", 0.395, 0.0664, 0.6893], ["O", 0.5, 0.6979, 0.8603], ["Be", 0.0538, 0.9706, 0.8852], ["O", 0.6402, 0.1162, 0.6258], ["Be", 0.7825, 0.0226, 0.9127], ["N", 0.9372, 0.4646, 0.8531], ["Be", 0.9122, 0.9551, 0.8533], ["O", 0.2474, 0.193, 0.944], ["Be", 0.1062, 0.4068, 0.5566], ["Be", 0.2756, 0.3294, 0.5835], ["Be", 0.2527, 0.5406, 0.621], ["Be", 0.7253, 0.7134, 0.8559], ["Be", 0.1511, 0.2862, 0.8582], ["Be", 0.2649, 0.6597, 0.6966], ["Be", 0.4862, 0.1935, 0.9147], ["O", 0.2645, 0.7838, 0.6895], ["Be", 0.3101, 0.8555, 0.7893], ["Be", 0.6563, 0.9692, 0.7422], ["O", 0.1239, 0.7458, 0.5891], ["Be", 0.3414, 0.5126, 0.9079], ["O", 0.4503, 0.2421, 0.9578], ["Be", 0.7926, 0.4388, 0.7449], ["Be", 0.2793, 0.9117, 0.902], ["Be", 0.7708, 0.513, 0.5522], ["N", 0.3913, 0.1756, 0.8818], ["Be", 0.2454, 0.7307, 0.5988], ["Be", 0.6607, 0.3272, 0.5763], ["Be", 0.1652, 0.4707, 0.7748], ["N", 0.9161, 0.6197, 0.6517], ["O", 0.0178, 0.2675, 0.7306], ["O", 0.8934, 0.9509, 0.7412], ["N", 0.0669, 0.5338, 0.5496], ["Be", 0.331, 0.4377, 0.7387], ["O", 0.2622, 0.3234, 0.8442], ["O", 0.3605, 0.2498, 0.5998], ["O", 0.2659, 0.4173, 0.6183], ["O", 0.6801, 0.4762, 0.6582], ["Be", 0.7994, 0.73, 0.5769], ["Be", 0.3228, 0.1167, 0.9188], ["O", 0.7657, 0.606, 0.8395], ["Be", 0.0896, 0.6498, 0.8357], ["Be", 0.7255, 0.1929, 0.6094], ["O", 0.4183, 0.8318, 0.9844], ["Be", 0.8582, 0.7301, 0.6528], ["Be", 0.3331, 0.2862, 0.9494], ["Be", 0.2573, 0.1925, 0.7114], ["O", 0.6472, 0.1513, 0.9894], ["Be", 0.4346, 0.2919, 0.7011], ["Be", 0.5283, 0.6828, 0.6876], ["Be", 0.5085, 0.5794, 0.9384], ["Be", 0.1059, 0.8727, 0.5945], ["N", 0.36, 0.9865, 0.928], ["O", 0.9522, 0.8841, 0.8921], ["O", 0.6942, 0.3307, 0.9412], ["Be", 0.9245, 0.0304, 0.5886], ["Be", 0.7418, 0.2854, 0.8545], ["Be", 0.3684, 0.8429, 0.6884], ["Be", 0.8339, 0.2298, 0.7941], ["O", 0.5454, 0.1857, 0.7732], ["N", 0.8848, 0.4332, 0.619], ["Be", 0.2979, 0.956, 0.6268], ["Be", 0.9152, 0.1797, 0.9497], ["Be", 0.1166, 0.0432, 0.7174], ["Be", 0.9074, 0.892, 0.6473], ["N", 0.714, 0.2018, 0.5543], ["O", 0.3168, 0.8353, 0.5942], ["N", 0.1101, 0.1341, 0.528], ["Be", 0.6885, 0.5088, 0.839], ["O", 0.5747, 0.5222, 0.8234], ["O", 0.2412, 0.3746, 0.7645], ["O", 0.0523, 0.0858, 0.6791], ["O", 0.4361, 0.8649, 0.7836], ["Be", 0.4021, 0.8111, 0.5604], ["Be", 0.5107, 0.9466, 0.8059], ["Be", 0.8918, 0.3629, 0.8274], ["Be", 0.3978, 0.6062, 0.5639], ["O", 0.7121, 0.9737, 0.5758], ["Be", 0.4641, 0.9643, 0.8911], ["O", 0.956, 0.7674, 0.9495], ["Be", 0.7143, 0.9255, 0.8297], ["O", 0.3968, 0.6199, 0.9249], ["Be", 0.6796, 0.6971, 0.6387], ["O", 0.633, 0.6198, 0.5218], ["N", 0.8604, 0.2462, 0.8444], ["O", 0.3839, 0.5133, 0.8537], ["Be", 0.5837, 0.5599, 0.7732], ["Be", 0.9095, 0.8805, 0.782], ["N", 0.7786, 0.1335, 0.7709], ["Be", 0.4945, 0.4058, 0.5752], ["Be", 0.6058, 0.3596, 0.6561], ["Be", 0.2369, 0.3767, 0.6685], ["O", 0.3086, 0.7963, 0.8866], ["N", 0.3955, 0.1727, 0.7137], ["Be", 0.145, 0.6186, 0.9138], ["Be", 0.7849, 0.0896, 0.5619], ["Be", 0.017, 0.6928, 0.767], ["Be", 0.3987, 0.0986, 0.8422], ["Be", 0.5595, 0.7332, 0.8156], ["Be", 0.3739, 0.2835, 0.8547], ["O", 0.9869, 0.9434, 0.6148], ["O", 0.8495, 0.3521, 0.7795], ["Be", 0.0058, 0.7723, 0.9039], ["Be", 0.8359, 0.4613, 0.8926], ["O", 0.1719, 0.9298, 0.6397], ["O", 0.1612, 0.918, 0.8918], ["Be", 0.6602, 0.2135, 0.9469], ["N", 0.5022, 0.4221, 0.6265], ["N", 0.5679, 0.6955, 0.767], ["Be", 0.0774, 0.0183, 0.6377], ["N", 0.3054, 0.4094, 0.9414], ["O", 0.4685, 0.5805, 0.6883], ["O", 0.1316, 0.616, 0.9635], ["N", 0.6359, 0.0745, 0.711], ["Be", 0.8901, 0.8667, 0.9366], ["O", 0.0403, 0.4467, 0.7716], ["O", 0.6049, 0.6348, 0.6088], ["Be", 0.6495, 0.1108, 0.8718], ["Be", 0.6629, 0.4366, 0.9123], ["O", 0.0354, 0.1771, 0.9603], ["Be", 0.9008, 0.4978, 0.6677], ["Be", 0.831, 0.0793, 0.6545], ["O", 0.3524, 0.1196, 0.7979], ["Be", 0.5805, 0.1932, 0.5518], ["O", 0.1023, 0.1215, 0.6059], ["O", 0.9926, 0.1058, 0.7771], ["Be", 0.609, 0.5102, 0.6171], ["O", 0.8944, 0.388, 0.9237], ["Be", 0.4423, 0.8843, 0.9439], ["O", 0.3676, 0.8957, 0.5245], ["Be", 0.3873, 0.352, 0.6324], ["Be", 0.5676, 0.4125, 0.7378], ["O", 0.4631, 0.7106, 0.5556], ["Be", 0.6518, 0.7501, 0.7304], ["Be", 0.1304, 0.5534, 0.6917], ["O", 0.2135, 0.5284, 0.8935], ["N", 0.0981, 0.707, 0.8825], ["N", 0.5931, 0.6347, 0.971], ["O", 0.8633, 0.2558, 0.983], ["N", 0.5066, 0.0852, 0.5603], ["O", 0.6513, 0.2003, 0.8367], ["O", 0.6503, 0.8088, 0.8368], ["O", 0.558, 0.5069, 0.9049], ["Be", 0.4645, 0.4446, 0.8116], ["Be", 0.5737, 0.6589, 0.563], ["O", 0.471, 0.3277, 0.8302], ["Be", 0.9871, 0.5275, 0.7371], ["O", 0.5237, 0.8701, 0.9095], ["Be", 0.1852, 0.7957, 0.8809], ["Be", 0.0299, 0.1305, 0.8217], ["Be", 0.3906, 0.1329, 0.5836], ["O", 0.7083, 0.8606, 0.7286], ["N", 0.8857, 0.0168, 0.5409], ["O", 0.8482, 0.1169, 0.6092], ["Be", 0.8871, 0.5822, 0.8343], ["N", 0.9889, 0.0594, 0.8602], ["N", 0.7684, 0.7796, 0.6223], ["O", 0.7984, 0.804, 0.5383], ["Be", 0.6808, 0.6347, 0.9307], ["O", 0.5978, 0.9343, 0.639], ["Be", 0.8905, 0.5637, 0.6084], ["Be", 0.4854, 0.7848, 0.7494], ["Be", 0.0898, 0.642, 0.5695], ["Be", 0.5698, 0.1833, 0.7227], ["N", 0.8947, 0.4585, 0.7155], ["Be", 0.7185, 0.9006, 0.6242]]}, "definitions": "The barrier for holes is the channel's valence edge less the insulator's, and that for electrons is the insulator's conduction edge less the channel's. By our own rule, the glass's valence edge passes over one filled level for every 20 anions, which in oxides usually puts it 0.2 to 0.7 eV under the highest, and with nitrogen can put it further. Its conduction edge passes over up to as many empty levels that are spread over fewer than ten atoms.", "notes_on_the_results": {"caveats": ["The channel has next to no gap in this calculation, and any that the real one has would lower the barrier for electrons."]}, "run_times": ["r²SCAN and HSE06 on the channel's crystal in our DFT code (8 atoms): 296 s on 16 vCPUs (Intel Xeon).", "melt, quench and vibrations of the glass with PET-MAD, 6 runs (161 atoms): 1,662 to 3,516 s each on 4 vCPUs (AMD EPYC, Intel Xeon).", "r²SCAN relaxation of the glass in our DFT code, 6 runs (161 atoms): 75 to 212 s each on 16 vCPUs (AMD EPYC).", "levels of the glass in our DFT code, once with HSE06 and twice with dielectric-dependent PBE0, 6 runs (161 atoms): 147 to 275 s each on 16 vCPUs (AMD EPYC).", "melt and quench of the insulator on the channel with PET-MAD, 10 runs (340 atoms): 955 to 3,352 s each on 16 vCPUs (AMD EPYC, Intel Xeon).", "r²SCAN relaxation of the stack in our DFT code, 10 runs (340 atoms): 241 to 837 s each on 16 vCPUs (AMD EPYC, Intel Xeon)."]}